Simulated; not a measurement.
{"material": "amorphous Fe₅₅P₂₀Hf₁₇B₈", "family": "amorphous magnets", "design": {"base": "Fe", "second": "P", "second_percent": 20, "third": "Hf", "third_percent": 17, "fourth": "B", "fourth_percent": 8}, "nominal_atomic_percent": {"B": 8.0, "Fe": 55.0, "Hf": 17.0, "P": 20.0}, "method": "One cell of this glass, which learned potentials quenched from the melt and DFT then relaxed. One cell's values scatter about the glass's. So fast a quench leaves more disorder than a real glass has, and the composition may really crystallise or unmix. VASP then calculated the cells in r²SCAN at one k-point, with collinear spin from a ferromagnetic start. A cell counts as relaxed if no force is over 0.15 eV/Å. A learned potential proposes how the ions follow a strain, and directions in which it slides are pinned. That can leave one cell's modulus a fifth too high. The moduli are Voigt's averages, an upper bound. Neighbours are counted within the mean of their solid-angle shells (but within 0.4 Å of the sum of their covalent radii for a pair of B or P with B, Si, P or Ge), and their means are over the atoms. The mean bond length averages each kind of bond's median. The formation energy is from the elements' crystals and molecules, whose runs had their own cutoff and k-meshes, with no correction.", "check_against_measurements": {"summary": "Against 43 measurements on amorphous films, ribbons and bulk glasses of Fe, Co and Ni, this method's saturation magnetisation was 0.03 T high on average, and its root-mean-square error in a change was 0.20 T. Over amorphous metals of all sorts, those errors were 3% high and 9% for 31 densities, and 9% low and 17% for 58 Young's moduli. Nothing else was compared for such magnets. Most of those magnetisations were measured at room temperature, while the calculation is at 0 K, so an alloy that has a moment here may have a low Curie temperature, or be no ferromagnet at all. Iron alloys with Cr or Mo came out 0.25 T too high on average, and up to 0.43.", "properties": {"saturation magnetisation μ₀Mₛ": {"bar": "missed, with an error in a change of 0.20 T, against a bar of 0.15 and 0.52 for predicting no change", "least_change_taken_as_resolved": "0.21 T"}, "density": {"bar": "missed, with an error in a change of 9%, against a bar of 5.5% and 80% for predicting no change", "least_change_taken_as_resolved": "10%"}, "Young's modulus": {"bar": "missed, with an error in a change of 17% (20% among films), against a bar of 11% and 81% for predicting no change", "least_change_taken_as_resolved": "22%"}}}, "caution": "Some of these results are doubtful; see the notes after them.", "atoms_in_the_cell": {"B": 8, "Fe": 55, "Hf": 17, "P": 20}, "density_g_per_cm3": 8.756, "youngs_modulus_gpa": 126.615, "mean_coordination": 11.76, "mean_bond_length_angstrom": 2.618, "formation_energy_ev_per_atom": -0.301, "bulk_modulus_gpa": 146.961, "shear_modulus_gpa": 46.673, "failures": ["The run was lost."], "structure_from_the_learned_potential": {"cubic_cell_side_angstrom": 10.886, "positions_angstrom": {"B": [[8.651, 3.347, 5.629], [0.324, 5.173, 2.522], [5.868, 0.123, 3.127], [4.804, 6.808, 4.582], [3.316, 5.341, 1.201], [4.154, 6.848, 1.466], [6.86, 10.408, 6.548], [9.858, 5.437, 1.574]], "Fe": [[8.998, 4.666, 0.008], [1.936, 9.822, 5.092], [6.796, 6.552, 4.839], [4.996, 8.251, 0.136], [10.049, 9.099, 4.759], [1.576, 10.352, 2.077], [2.662, 9.539, 7.747], [2.786, 6.853, 10.694], [10.221, 5.173, 8.259], [8.127, 5.138, 6.448], [0.097, 0.271, 4.193], [8.771, 0.098, 6.127], [8.94, 7.338, 7.991], [4.88, 0.181, 7.654], [0.946, 5.936, 4.348], [2.398, 9.226, 10.313], [0.167, 10.53, 0.145], [0.166, 9.141, 8.896], [7.165, 1.11, 7.885], [10.097, 7.043, 2.823], [5.528, 2.16, 2.765], [9.743, 6.765, 5.641], [0.335, 8.047, 0.473], [2.107, 4.047, 2.194], [4.131, 10.365, 3.816], [5.347, 2.713, 8.44], [9.241, 1.627, 0.602], [7.654, 3.128, 1.858], [3.336, 6.18, 3.357], [9.045, 3.058, 7.706], [1.033, 8.454, 3.366], [3.036, 8.55, 1.809], [6.846, 3.583, 4.693], [10.392, 3.362, 1.93], [7.034, 0.515, 1.566], [3.156, 3.966, 10.489], [2.94, 6.925, 5.954], [1.298, 7.089, 8.752], [10.554, 4.051, 5.865], [7.582, 2.614, 9.924], [7.847, 8.63, 6.049], [5.058, 5.718, 0.04], [1.394, 1.942, 5.644], [5.793, 0.823, 9.837], [3.348, 1.357, 9.633], [1.022, 2.036, 10.883], [0.805, 8.114, 6.493], [5.35, 2.734, 0.326], [7.286, 10.163, 4.313], [2.438, 4.259, 5.426], [9.0, 8.911, 10.319], [0.573, 10.799, 6.845], [3.562, 2.518, 6.804], [1.595, 6.585, 1.875], [2.584, 5.153, 8.126]], "Hf": [[7.972, 6.866, 1.117], [9.292, 9.706, 2.098], [5.552, 5.059, 2.739], [5.057, 5.068, 6.346], [5.716, 8.39, 2.837], [4.244, 7.332, 8.563], [8.903, 4.898, 3.766], [5.749, 1.268, 5.388], [8.558, 1.596, 3.697], [6.929, 9.245, 8.705], [0.822, 4.98, 10.756], [5.053, 8.884, 5.958], [4.368, 10.87, 1.156], [9.691, 0.631, 8.738], [1.187, 2.892, 8.124], [2.657, 1.626, 3.526], [7.233, 5.188, 8.89]], "P": [[7.83, 0.268, 10.377], [10.016, 3.08, 9.803], [9.747, 6.748, 9.952], [10.844, 1.098, 2.055], [0.652, 3.556, 3.923], [4.585, 4.725, 8.989], [3.267, 8.269, 4.096], [8.251, 7.873, 3.828], [3.287, 0.374, 6.027], [4.432, 3.387, 4.459], [1.385, 0.254, 9.135], [4.419, 9.911, 9.508], [3.171, 2.314, 1.039], [0.976, 5.757, 6.679], [6.981, 9.225, 0.651], [6.817, 4.516, 0.435], [9.744, 9.201, 7.082], [6.966, 3.162, 6.952], [6.759, 7.035, 7.113], [10.156, 1.797, 6.203]]}}, "structure_relaxed_by_dft": {"cubic_cell_side_angstrom": 10.891, "positions_angstrom": {"B": [[8.606, 3.464, 5.516], [0.486, 4.975, 2.427], [5.886, 0.121, 3.081], [4.796, 6.916, 4.513], [3.308, 5.377, 1.186], [4.052, 6.912, 1.514], [6.784, 10.449, 6.474], [10.192, 5.766, 1.523]], "Fe": [[9.065, 4.505, 0.275], [1.896, 9.878, 5.071], [6.846, 6.653, 4.678], [4.947, 8.243, 0.097], [10.08, 9.206, 4.856], [0.828, 9.515, 2.556], [2.681, 9.541, 7.662], [2.746, 6.835, 10.682], [10.241, 5.192, 8.137], [8.14, 5.351, 6.34], [0.027, 0.393, 4.345], [8.715, 0.1, 6.226], [8.88, 7.312, 8.023], [4.933, 0.244, 7.598], [0.906, 5.608, 4.335], [2.392, 9.093, 10.253], [0.385, 10.393, 0.272], [0.351, 9.147, 8.955], [7.164, 1.259, 7.799], [10.254, 7.351, 2.876], [5.334, 2.122, 2.699], [9.877, 6.79, 5.455], [0.129, 7.908, 0.496], [2.447, 4.085, 2.484], [4.136, 10.455, 3.777], [5.432, 2.816, 8.364], [9.205, 1.551, 0.705], [7.503, 3.109, 1.964], [3.24, 6.242, 3.428], [8.906, 3.136, 7.772], [1.257, 7.819, 4.178], [2.906, 8.636, 1.838], [6.875, 3.675, 4.437], [10.461, 3.224, 1.812], [6.96, 0.609, 1.429], [3.283, 3.928, 10.471], [2.898, 7.056, 6.041], [1.34, 6.963, 8.763], [10.519, 4.097, 5.911], [7.644, 2.656, 10.058], [7.91, 8.5, 6.034], [5.045, 5.848, 0.001], [1.415, 1.943, 5.688], [5.755, 0.799, 9.866], [3.482, 1.695, 9.428], [1.09, 1.935, 0.207], [0.753, 8.157, 6.637], [5.432, 2.803, 0.304], [7.239, 10.155, 4.373], [2.414, 4.22, 5.554], [9.098, 8.765, 10.128], [0.631, 10.801, 6.846], [3.49, 2.522, 6.88], [1.565, 6.631, 1.899], [2.626, 5.009, 8.076]], "Hf": [[8.067, 6.873, 1.2], [9.084, 9.807, 1.984], [5.495, 5.166, 2.672], [5.037, 5.14, 6.194], [5.745, 8.476, 2.736], [4.233, 7.342, 8.516], [9.081, 4.87, 3.567], [5.719, 1.385, 5.284], [8.658, 1.626, 3.76], [6.922, 9.325, 8.638], [0.893, 4.877, 10.752], [5.067, 8.919, 5.942], [4.313, 10.83, 1.078], [9.798, 0.635, 8.84], [1.114, 2.815, 8.164], [2.399, 1.419, 3.36], [7.24, 5.267, 8.953]], "P": [[7.841, 0.25, 10.295], [10.084, 3.027, 9.88], [9.666, 6.478, 9.984], [0.005, 0.85, 2.104], [0.601, 3.395, 3.888], [4.658, 4.823, 8.936], [3.415, 8.395, 4.063], [8.281, 8.04, 3.74], [3.337, 0.42, 5.901], [4.26, 3.488, 4.253], [1.47, 0.354, 9.22], [4.393, 9.861, 9.377], [3.285, 2.319, 1.103], [1.033, 5.792, 6.66], [6.996, 9.132, 0.506], [6.845, 4.66, 0.502], [9.683, 9.281, 7.32], [6.906, 3.345, 6.703], [6.592, 7.079, 7.208], [10.117, 1.814, 6.279]]}}, "notes_on_the_results": {"known_limit": "This method's moduli of metallic glasses are probably too high for r²SCAN, because DFT's stresses are taken along the ions' moves that a learned potential proposes. "}, "run_times": ["melt and quench on the learned potential PET-OMat-S 1.0 (with VASP's single points, to correct its pressure), 4 runs (100 atoms): 2,232 to 3,699 s each on 16 vCPUs (AMD EPYC, Intel Xeon).", "r²SCAN relaxation in VASP, 4 runs (100 atoms): 3,932 to 7,870 s each on 16 vCPUs (AMD EPYC, Intel Xeon).", "r²SCAN elastic constants in VASP, 3 runs (100 atoms): 3,134 to 4,374 s each on 16 vCPUs (Intel Xeon)."]}